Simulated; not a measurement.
{"formula": "BaSeS2", "space_group": "P-42_1m", "property": "large polarons", "method": {"name": "r²SCAN+rVV10, by Fröhlich's model and Feynman's solution of it, from the band masses, the Born charges and the vibrations at Γ, with the response to a field in r²SCAN", "program": "dft", "known_error": "In our tests on six simple semiconductors and halides, the electrons' coupling lay within 20% of the value that follows from measurements in five (listed by Devreese, arXiv:cond-mat/0004497) and was half of it in CuCl (whose measured phonon we took from memory), and holes, edges of d or f bands and compounds of Pb, Bi or Po weren't tested."}, "notes": ["Spin–orbit coupling is left out. Where an edge is made of the levels of Se, other than s levels, it can change that carrier's mass severalfold, and the other values change with the mass.", "Masses are in electron masses, at the polar phonons' energy from each band edge, and α is the Fröhlich coupling. The model leaves out short-range forces, which can trap a carrier whatever its α.", "The remaining notes are on the crystal's structure and ground state.", "The gap in r²SCAN+rVV10 is typically 20 to 30% too narrow, by our tests."], "structure": {"cell": {"a": 7.051, "c": 4.088}, "sites": [["Ba", "2a", 0, 0, 0], ["Se", "2c", 0, 0.5, 0.1783], ["S", "4e", 0.1855, 0.6855, 0.4838]], "relaxed_in": "r²SCAN+rVV10", "starting_structure": "a calculated one from the Open Quantum Materials Database"}, "values": {"electron_frohlich_coupling": 1.61, "electron_polaron_binding_meV": 37, "electron_polaron_mass_m_e": 0.92, "hole_frohlich_coupling": 2.05, "hole_polaron_binding_meV": 47, "hole_polaron_mass_m_e": 1.9, "mean_longitudinal_polar_phonon_meV": 22}, "ground_state": {"method": "r²SCAN+rVV10", "program": "dft", "energy_above_hull_meV_per_atom": 0, "magnetic_order": "none"}, "notes_on_the_results": {"notes": ["ε∞ is 6.30 and ε₀ is 12.1, and 1/ε∞ − 1/ε₀, as a mean over directions, is 0.0760. The longitudinal polar modes that screen most lie between 13 and 28 meV.", "Electrons, at Γ: the conductivity mass is 0.66, and α uses ⟨√m⟩² = 0.71. Summed over the polar modes, α is 1.61, and with a mean phonon of 22 meV the length √(ħ/2mω) is 15.6 Å. The polaron is bound by 36.6 meV, and its mass is 0.92.", "Holes, at Γ: the conductivity mass is 1.2, and α uses ⟨√m⟩² = 1.1, over 2 bands. Summed over the polar modes, α is 2.05, and with a mean phonon of 22 meV the length √(ħ/2mω) is 12.3 Å. The polaron is bound by 46.5 meV, and its mass is 1.9. The bands' mixing, which is left out, would make the polaron heavier. By direction and band, the masses run from about 0.61 to 2.1 or more, so one mass stands for them only roughly."]}, "run_times": {"this_property": ["r²SCAN+rVV10 finite-difference Γ-point phonons with their ground state (8 atoms, 72 k-points): 24 s on 16 vCPUs (AMD EPYC).", "r²SCAN DFPT permittivity and Born charges with their ground state (8 atoms, 72 k-points, further k-points of its own for the field's response): 41 s on 4 vCPUs (AMD EPYC).", "r²SCAN+rVV10 single point with band energies (8 atoms, 48 k-points, bands at 49 k-points): 12 s on 4 vCPUs (AMD EPYC).", "Together these used 9.9 vCPU-minutes."]}}